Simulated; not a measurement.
{"formula": "RbInP2O7", "space_group": "P2_1/c", "property": "relaxed structure and formation energy", "method": {"name": "r²SCAN", "program": "dft", "known_error": "On oxides and halides in our tests, it missed measured formation enthalpies by 0.07 eV per atom and volumes by 1% on average. Its competing phases and elements may have used any of our builds. Put on one zero, their energies agreed within 0.13 meV per atom in nine of ten, but about one magnetic run in fifty ended in another state."}, "notes": ["A learned potential took the relaxation's first steps, and DFT finished it. No distortion of lower symmetry was looked for, except any that an order of spins or orbitals brings, so the crystal may be unstable against one.", "The hull is built from a list of measured and predicted phases of these elements, in the same method. Most of those were relaxed by a learned potential and then loosely by DFT, which in a few left the potential's cell as it was.", "A label such as P1 counts that element's sites, in the structure's order.", "The formation energy is relative to bcc Rb, tetragonal In, black P (measured enthalpies usually start from red P or else from white P, which lies higher) and O₂ molecules.", "Our list of phases has no other structure of this formula, so none was compared.", "The gap in r²SCAN is typically 20 to 30% too narrow, by our tests."], "values": {"formation_energy_eV_per_atom": -2.389, "energy_above_hull_meV_per_atom": 0, "cohesive_energy_eV_per_atom": 5.1, "band_gap_eV": 4.84, "gap_is_direct": false, "least_direct_gap_eV": 4.89, "density_g_per_cm3": 3.82, "volume_Å3_per_atom": 14.79, "magnetic_order": "none", "dimensions_of_bonding": 3, "is_polar": false, "nearest_neighbours_Å": {"P–O": 1.5, "In–O": 2.11, "Rb–O": 2.87}, "neighbours": {"Rb": "10 O at 2.87 to 3.42 Å [1 more O at 3.80 Å]", "In": "6 O at 2.11 to 2.16 Å [InO₆ octahedron, angles 84 to 100°]", "P1 and P2": "4 O at 1.50 to 1.62 Å", "O1, O2 and O6": "1 P at 1.52 to 1.53 Å, 1 In at 2.13 to 2.15 Å (P–O–In 131 to 140°) and 2 Rb at 2.87 to 3.30 Å", "O3 and O4": "1 P at 1.50 to 1.51 Å, 1 In at 2.11 to 2.16 Å (P–O–In 159 to 161°) and 1 Rb at 3.21 to 3.34 Å", "O5": "2 P at 1.62 Å (127° apart) and 1 Rb at 3.42 Å", "O7": "1 P at 1.52 Å, 1 In at 2.14 Å (P–O–In 127°) and 1 Rb at 2.89 Å"}, "shortest_distances_of_other_pairs_Å": {"Rb–P": 3.57, "Rb–In": 3.97}, "lowest_mixture_of_other_formulas": [{"formula": "InPO4", "space_group": "Cmcm", "share_of_atoms": 0.545, "formation_energy_eV_per_atom": -2.253, "structure_is_from": "the Materials Project"}, {"formula": "RbPO3", "space_group": "P2_1/c", "share_of_atoms": 0.455, "formation_energy_eV_per_atom": -2.446, "structure_is_from": "the Materials Project"}], "energy_above_that_mixture_meV_per_atom": -48}, "measured": ["Measured at an unlisted temperature: a = 7.552 Å, b = 10.420 Å, c = 8.503 Å and β = 105.43° (Chemistry of Materials, 2004; COD 4000468). The relaxed volume is 0.9% larger. In the measured cell, the relaxed fractional coordinates put every atom within 0.06 Å of its measured place.", "Measured: volume 14.66 Å³/atom (293 K, diffraction)."], "structure": {"cell": {"a": 7.553, "b": 10.481, "c": 8.536, "beta": 105.56}, "sites": [["Rb", "4e", 0.1844, 0.1818, 0.0536], ["In", "4e", 0.2362, 0.5992, 0.2573], ["P", "4e", 0.1302, 0.5988, 0.8257], ["P", "4e", 0.4375, 0.6364, 0.6889], ["O", "4e", 0.0067, 0.0016, 0.2215], ["O", "4e", 0.0755, 0.731, 0.7539], ["O", "4e", 0.1371, 0.5913, 0.0022], ["O", "4e", 0.3232, 0.604, 0.5194], ["O", "4e", 0.335, 0.5687, 0.8109], ["O", "4e", 0.3697, 0.0805, 0.7672], ["O", "4e", 0.4528, 0.7217, 0.2302]], "relaxed_in": "r²SCAN", "before_relaxation": {"source": "a measured one from the Crystallography Open Database", "space_group": "P2_1/c", "cell": {"a": 7.552, "b": 10.42, "c": 8.503, "beta": 105.43}, "sites": [["Rb", "4e", 0.1866, 0.1849, 0.0515], ["In", "4e", 0.2361, 0.5996, 0.2569], ["P", "4e", 0.1324, 0.5964, 0.8256], ["P", "4e", 0.4381, 0.636, 0.6871], ["O", "4e", 0.0069, 0.0038, 0.222], ["O", "4e", 0.0776, 0.7301, 0.7554], ["O", "4e", 0.1415, 0.5877, 0.0018], ["O", "4e", 0.3247, 0.6056, 0.517], ["O", "4e", 0.3357, 0.5659, 0.8077], ["O", "4e", 0.3689, 0.0805, 0.769], ["O", "4e", 0.4522, 0.7222, 0.2308]]}}, "notes_on_the_results": {"notes": ["Through its 6 O, In shares corners with 6 P. Through its 4 O, each P shares corners with 3 In and 1 P (P–O–P 127°). That count leaves out Rb.", "The relaxed crystal is itself among the listed phases, one from the Materials Project, and the Materials Project or the COD lists a sample in its space group.", "No moments survive from a start with parallel spins.", "The band gap is indirect, from the zone-boundary point k = (0.5, 0, 0) to Γ. The least direct gap lies at Γ. Here k is in the reciprocal axes of the conventional cell."]}, "run_times": {"relaxation_and_ground_state": ["The learned potential PET-MAD, first guess at the structure, which DFT may not use (44 atoms): 23 s on 4 vCPUs (AMD EPYC).", "r²SCAN single point, 2 runs (44 atoms): 15 s (20 k-points, spin-polarised) and 19 s (60 k-points) on 16 vCPUs (AMD EPYC).", "r²SCAN relaxation (44 atoms, 20 k-points, 6 steps): 20 s on 16 vCPUs (AMD EPYC).", "r²SCAN single point with band energies, 3 runs (44 atoms, 20 k-points): from 12 s (bands at 9 k-points) to 32 s (bands at 69 k-points) on 16 vCPUs (AMD EPYC), summing to 59 s.", "Together these used 32 vCPU-minutes."]}}